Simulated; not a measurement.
{"material": "amorphous SiO₂/largely crystalline HfO₂ with an oxide layer of 75% Sc and 25% Sm", "family": "dipole layers between amorphous silica and largely crystalline hafnia", "design": {"dopant": "Sm", "codopant": "Sc", "share": 75}, "added_cations_1e14_per_cm2": {"Sc": 5.44, "Sm": 1.81}, "method": "Learned potentials made this structure. NEP89 quenched the two films, and PET-MAD relaxed them, and then, with every mass set to 25 u, melted the middle of the stack at 5000 K, held it at 3200 K for 4.5 ps, cooled it to 1400 K in 9 ps and then to 100 K, and relaxed it. r²SCAN in our DFT code at 500 eV (PAW, Γ point, dipole correction) then relaxed it for up to 12 steps, towards 0.12 eV/Å. Atoms tagged 0 stayed where the potentials put them, and those tagged 2 moved as one body. The undoped stacks' and crystalline oxides' values were calculated beforehand in our DFT code, with the same PAW files. A threshold shift is the vacuum step of a blank, which is the same stack with a layer of HfO₂, less this stack's. The learned potential is poor for open 4f shells, so it melted Y in place of Sm, and only the DFT relaxation tells the two apart. There Sm is trivalent, with its 4f electrons held in the core, so their levels are left out of the gap.", "check_against_measurements": "This method missed its check: for six elements, differences between mean shifts were 0.32 V off, where 0.25 was allowed and predicting no change gives 0.44. That supports a large change's direction, and not its size. The other quantities are unchecked. Measured with Sc alone, in other stacks: −0.05 V for a whole film of its oxide, with fixed charge taken out (Adachi et al., ECS Transactions 11(4), 157, 2007). No measured shift was compared for Sm.", "limits": "There is no silicon channel, gate metal or fixed charge, and the layer was put at the interface by hand. The potentials have no explicit long-range electrostatics. PET-MAD's energies favour large dipoles more than r²SCAN's do, so it probably exaggerates differences between layers. The slab's free faces can set its gap. The melt's height is fixed by an assumed volume for each oxide, which the added thickness mostly repeats.", "note": "This is one small glass. Its step scatters from glass to glass by 0.6 to 1.2 V, depending on the layer, so only the mean of many is a prediction. A state's shares are as our DFT code divides it among the atoms, and another division would give other shares.", "caution": "Some of these results are doubtful; see the notes after them.", "zero_of_the_shifts": "The blank only adds HfO₂ to HfO₂, which should shift nothing, yet its vacuum step lies 0.26 ± 0.05 V from that of the stack with no layer, for an unknown cause. So the zero of these shifts is unsure by about that much, and those from the blank were mostly more negative than the measured ones. This layer's mean shift is negative from the blank and positive from the stack with no layer, so the calculation doesn't show which way it moves a threshold.", "threshold_shift_of_all_cells_V": {"mean": -0.193, "standard_error": 0.064, "cells": 128, "mean_from_the_stack_with_no_layer": 0.072}, "r2SCAN": {"vacuum_step_hafnia_less_silica_eV": -1.323, "slab_gap_eV": 4.258, "highest_filled_state_shares": {"O": 0.94, "Si": 0.0, "Hf": 0.04, "Sc": 0.02, "Sm": 0.0}, "lowest_empty_state_shares": {"O": 0.38, "Si": 0.01, "Hf": 0.29, "Sc": 0.32, "Sm": 0.01}, "threshold_shift_V": -0.269, "largest_force_left_eV_per_angstrom": 0.081, "dopants": {"Sc": {"effective_coordination_number": 4.3, "oxygen_bond_angstrom": 2.045, "share_of_its_oxygens_on_Si": 0.19, "share_of_its_oxygens_on_Hf": 0.71}, "Sm": {"effective_coordination_number": 4.7, "oxygen_bond_angstrom": 2.28, "share_of_its_oxygens_on_Si": 0.56, "share_of_its_oxygens_on_Hf": 0.33}}, "Si_O_Si_bridges": 44, "oxygens_on_one_Si": 8, "O_O_bonds": 0}, "structure_from_the_learned_potentials": {"cell_angstrom": [10.5, 10.5, 29.0], "elements": "O O O Si O Si O Si O O O Si Si O Si O Si O O Si O O O Si Si O O O Si Si O Si O Si O Si O Si O Si O O Si O Si O O O O Si O O O O O O O O O O Si O Si O Si O O O O O Si O O O O O Hf O Hf Hf Hf Hf O O O O Hf O O Hf O O Hf O O Hf O O Hf O O O Hf O O O O Hf O Hf Hf O O O Hf O Hf O Hf O Hf O O Hf O O O O O O O O O O Hf Hf O Hf O Hf O O Hf O O Sc Sc Sc O O O O O O Sc O O O Sc Sm Sm O O Sc", "tags": "00010110010111000001011011011100011010101001101101001010110000110101000111112111221121212222221222112111212122122211121211122221211211212212211211111111111111111111", "positions_angstrom": [[5.747, 2.725, 7.774], [1.735, 3.892, 5.805], [0.318, 4.396, 7.952], [6.206, 3.039, 9.313], [6.294, 5.914, 7.634], [3.537, 3.844, 11.09], [2.352, 4.135, 9.976], [0.259, 4.372, 6.325], [9.318, 0.576, 5.544], [5.41, 6.467, 14.385], [5.131, 6.697, 5.538], [9.69, 8.27, 11.255], [1.095, 4.918, 9.301], [8.23, 0.963, 12.239], [8.843, 1.992, 6.204], [10.344, 5.91, 5.921], [7.461, 5.685, 8.736], [9.013, 8.357, 6.184], [1.593, 8.544, 7.908], [6.733, 7.923, 10.714], [6.5, 4.325, 5.583], [5.67, 8.842, 9.915], [9.978, 9.568, 12.255], [5.953, 2.95, 6.185], [1.674, 7.889, 9.355], [6.222, 7.816, 12.259], [3.918, 0.04, 8.771], [10.467, 5.12, 10.465], [0.358, 5.652, 11.961], [4.258, 8.959, 9.122], [9.634, 3.344, 5.714], [9.035, 6.769, 6.386], [1.346, 0.962, 8.576], [1.269, 2.839, 13.008], [7.158, 3.416, 12.125], [6.416, 5.857, 6.005], [0.328, 8.254, 10.152], [2.049, 9.017, 6.425], [6.743, 1.759, 10.171], [10.226, 0.905, 8.607], [6.97, 6.454, 10.079], [4.352, 7.884, 7.877], [3.193, 3.701, 6.534], [1.749, 6.346, 8.988], [6.425, 7.671, 13.865], [0.735, 9.336, 5.568], [3.028, 8.437, 10.074], [5.976, 8.973, 14.744], [9.304, 1.963, 7.773], [6.923, 1.862, 11.816], [8.743, 6.346, 7.958], [9.842, 10.011, 7.88], [4.21, 4.851, 12.193], [4.4, 3.028, 5.62], [8.219, 8.579, 10.681], [3.531, 5.275, 7.014], [4.824, 3.448, 10.133], [2.654, 2.841, 12.112], [7.236, 1.981, 5.869], [2.794, 10.474, 6.533], [9.833, 9.723, 6.28], [7.792, 6.409, 5.43], [9.728, 0.678, 11.764], [5.717, 1.306, 12.765], [3.943, 6.858, 6.641], [9.829, 0.817, 10.167], [7.516, 4.09, 9.053], [9.742, 6.927, 12.222], [2.828, 7.73, 5.827], [3.059, 2.506, 7.656], [2.815, 0.906, 7.885], [5.11, 2.876, 15.085], [3.92, 7.132, 18.088], [4.315, 0.494, 18.894], [2.327, 5.538, 19.908], [5.128, 9.198, 17.166], [0.525, 5.726, 23.139], [5.73, 3.181, 19.97], [0.51, 2.514, 18.606], [3.344, 3.127, 16.024], [2.276, 8.39, 22.035], [7.524, 5.727, 23.139], [9.147, 2.949, 19.922], [2.136, 2.732, 19.911], [7.526, 6.979, 21.556], [7.418, 2.174, 18.24], [9.274, 8.39, 22.037], [10.08, 0.61, 19.221], [7.523, 4.255, 21.752], [5.772, 3.139, 22.041], [0.524, 9.505, 21.752], [9.273, 4.579, 23.567], [7.526, 0.474, 23.145], [7.522, 1.728, 21.564], [7.421, 7.398, 17.176], [0.525, 0.473, 23.146], [5.779, 9.827, 23.567], [2.275, 4.577, 23.569], [0.468, 5.901, 19.511], [1.324, 9.83, 17.421], [7.527, 9.508, 21.748], [5.833, 8.387, 19.935], [7.554, 7.402, 19.254], [9.963, 1.965, 16.688], [5.77, 1.771, 23.518], [8.835, 5.777, 19.56], [2.273, 7.019, 23.507], [0.533, 9.274, 19.202], [5.774, 7.022, 23.509], [4.023, 5.726, 23.137], [7.521, 4.192, 19.236], [4.021, 4.253, 21.749], [9.272, 9.825, 23.57], [9.276, 1.769, 23.518], [1.387, 0.71, 15.822], [1.537, 2.459, 14.569], [8.12, 2.642, 16.326], [2.272, 1.767, 23.52], [7.169, 9.57, 16.599], [5.772, 4.581, 23.563], [3.985, 2.31, 19.322], [9.304, 8.406, 19.944], [3.363, 0.878, 15.441], [2.272, 3.136, 22.044], [0.524, 6.978, 21.554], [4.025, 6.979, 21.554], [2.277, 9.824, 23.565], [2.997, 7.652, 15.384], [9.277, 7.02, 23.511], [8.833, 9.462, 15.641], [2.34, 8.85, 19.915], [0.524, 1.726, 21.562], [4.06, 3.785, 17.878], [7.921, 4.147, 14.927], [9.272, 3.138, 22.043], [4.221, 9.035, 19.0], [4.021, 1.728, 21.562], [5.777, 8.39, 22.035], [7.598, 9.875, 18.53], [4.027, 0.474, 23.145], [4.029, 9.506, 21.751], [0.373, 4.396, 18.25], [8.15, 0.97, 19.594], [0.524, 4.253, 21.752], [0.605, 7.434, 18.242], [8.497, 5.96, 15.908], [5.245, 0.871, 14.627], [4.129, 5.557, 19.285], [0.311, 1.623, 12.473], [7.905, 7.178, 14.263], [10.272, 6.925, 15.489], [1.717, 6.458, 12.123], [2.043, 2.054, 17.349], [6.241, 5.776, 19.297], [4.698, 7.5, 16.273], [8.035, 4.459, 17.343], [0.472, 4.297, 12.896], [6.936, 0.989, 15.815], [1.287, 8.005, 16.336], [6.048, 4.245, 13.653], [3.159, 6.221, 13.654], [2.996, 4.799, 15.176], [0.903, 9.484, 14.883], [9.709, 8.463, 14.294]]}, "structure_after_r2SCAN": {"cell_angstrom": [10.5, 10.5, 29.0], "elements": "O O O Si O Si O Si O O O Si Si O Si O Si O O Si O O O Si Si O O O Si Si O Si O Si O Si O Si O Si O O Si O Si O O O O Si O O O O O O O O O O Si O Si O Si O O O O O Si O O O O O Hf O Hf Hf Hf Hf O O O O Hf O O Hf O O Hf O O Hf O O Hf O O O Hf O O O O Hf O Hf Hf O O O Hf O Hf O Hf O Hf O O Hf O O O O O O O O O O Hf Hf O Hf O Hf O O Hf O O Sc Sc Sc O O O O O O Sc O O O Sc Sm Sm O O Sc", "tags": "00010110010111000001011011011100011010101001101101001010110000110101000111112111221121212222221222112111212122122211121211122221211211212212211211111111111111111111", "positions_angstrom": [[5.747, 2.725, 7.774], [1.735, 3.892, 5.805], [0.318, 4.396, 7.952], [6.215, 3.05, 9.299], [6.294, 5.914, 7.634], [3.555, 3.962, 10.993], [2.361, 4.16, 9.881], [0.259, 4.372, 6.325], [9.318, 0.576, 5.544], [5.622, 6.725, 14.332], [5.131, 6.697, 5.538], [9.704, 8.382, 11.192], [1.084, 4.948, 9.27], [8.29, 1.111, 12.258], [8.843, 1.992, 6.204], [10.344, 5.91, 5.921], [7.461, 5.685, 8.736], [9.013, 8.357, 6.184], [1.593, 8.544, 7.908], [6.791, 8.012, 10.622], [6.5, 4.325, 5.583], [5.717, 8.9, 9.819], [10.0, 9.689, 12.194], [5.953, 2.95, 6.185], [1.694, 7.913, 9.364], [6.262, 7.967, 12.159], [3.918, 0.04, 8.771], [10.424, 5.136, 10.388], [0.306, 5.747, 11.851], [4.274, 8.97, 9.096], [9.634, 3.344, 5.714], [9.035, 6.769, 6.386], [1.346, 0.962, 8.576], [1.286, 3.043, 12.948], [7.405, 3.637, 11.914], [6.416, 5.857, 6.005], [0.364, 8.398, 10.117], [2.049, 9.017, 6.425], [6.776, 1.791, 10.166], [10.226, 0.905, 8.607], [7.01, 6.513, 10.058], [4.352, 7.884, 7.877], [3.193, 3.701, 6.534], [1.728, 6.379, 8.972], [6.576, 7.938, 13.755], [0.735, 9.336, 5.568], [3.07, 8.433, 10.075], [6.124, 9.275, 14.568], [9.304, 1.963, 7.773], [7.065, 2.085, 11.763], [8.743, 6.346, 7.958], [9.842, 10.011, 7.88], [4.269, 5.069, 11.952], [4.4, 3.028, 5.62], [8.254, 8.704, 10.58], [3.531, 5.275, 7.014], [4.829, 3.448, 10.088], [2.684, 3.042, 12.085], [7.236, 1.981, 5.869], [2.794, 10.474, 6.533], [9.833, 9.723, 6.28], [7.792, 6.409, 5.43], [9.781, 0.813, 11.758], [5.823, 1.805, 12.785], [3.943, 6.858, 6.641], [9.846, 0.916, 10.164], [7.516, 4.09, 9.053], [9.712, 7.008, 12.083], [2.828, 7.73, 5.827], [3.059, 2.506, 7.656], [2.815, 0.906, 7.885], [5.204, 3.16, 15.108], [4.032, 7.546, 17.89], [4.453, 0.913, 18.667], [2.463, 5.948, 19.748], [5.258, 9.611, 16.935], [0.657, 6.184, 22.899], [5.836, 3.629, 19.728], [0.649, 2.904, 18.455], [3.384, 3.486, 15.846], [2.408, 8.848, 21.794], [7.655, 6.184, 22.899], [9.3, 3.367, 19.698], [2.275, 3.175, 19.705], [7.657, 7.437, 21.315], [7.551, 2.56, 18.066], [9.406, 8.848, 21.797], [10.222, 0.994, 19.006], [7.654, 4.713, 21.511], [5.903, 3.597, 21.801], [0.655, 9.963, 21.511], [9.404, 5.036, 23.326], [7.657, 0.932, 22.905], [7.654, 2.186, 21.323], [7.548, 7.778, 16.965], [0.656, 0.931, 22.905], [5.91, 10.285, 23.326], [2.406, 5.034, 23.329], [0.604, 6.254, 19.318], [1.492, 10.147, 17.243], [7.658, 9.965, 21.508], [5.962, 8.82, 19.699], [7.678, 7.789, 19.052], [10.085, 2.312, 16.523], [5.901, 2.229, 23.277], [8.967, 6.178, 19.355], [2.404, 7.477, 23.267], [0.664, 9.646, 19.001], [5.906, 7.479, 23.269], [4.154, 6.184, 22.897], [7.65, 4.592, 19.021], [4.152, 4.711, 21.509], [9.404, 10.283, 23.329], [9.407, 2.227, 23.277], [1.453, 1.019, 15.694], [1.576, 2.789, 14.515], [8.257, 2.979, 16.148], [2.403, 2.224, 23.28], [7.332, 9.914, 16.42], [5.903, 5.038, 23.323], [4.106, 2.725, 19.092], [9.41, 8.839, 19.718], [3.419, 1.203, 15.277], [2.404, 3.594, 21.804], [0.655, 7.436, 21.314], [4.156, 7.437, 21.314], [2.408, 10.282, 23.324], [3.178, 7.983, 15.203], [9.408, 7.477, 23.271], [9.047, 9.915, 15.538], [2.481, 9.282, 19.7], [0.656, 2.184, 21.322], [4.1, 4.234, 17.676], [8.054, 4.455, 14.735], [9.404, 3.596, 21.803], [4.348, 9.452, 18.764], [4.153, 2.185, 21.322], [5.908, 8.848, 21.795], [7.719, 10.279, 18.327], [4.158, 0.931, 22.904], [4.16, 9.964, 21.51], [0.536, 4.78, 18.028], [8.298, 1.347, 19.393], [0.656, 4.711, 21.512], [0.749, 7.796, 18.082], [8.636, 6.276, 15.714], [5.31, 1.189, 14.617], [4.247, 5.954, 19.075], [0.381, 1.745, 12.466], [8.091, 7.564, 14.117], [10.418, 7.251, 15.372], [1.68, 6.54, 11.9], [2.169, 2.375, 17.216], [6.374, 6.179, 19.053], [4.879, 7.857, 16.094], [8.182, 4.829, 17.136], [0.409, 4.433, 12.819], [7.075, 1.326, 15.671], [1.485, 8.309, 16.185], [6.108, 4.41, 13.463], [3.302, 6.632, 13.355], [3.143, 5.095, 14.836], [1.083, 9.773, 14.723], [9.853, 8.824, 14.233]]}, "notes_on_the_results": {"known_limit": "Where our DFT code holds a lanthanide's 4f shell in the core, it uses pslibrary's PAW files with an added f projector. That projector was set by agreement with VASP, so a repeat in VASP isn't wholly independent. "}, "run_times": ["melt and quench of 2 cells with the learned potential PET-MAD, 64 runs (164 atoms): 2,531 to 5,647 s each on 4 vCPUs (AMD EPYC, Intel Xeon).", "r²SCAN relaxation in our DFT code, 128 runs (164 atoms): 131 to 772 s each on 16 vCPUs (AMD EPYC, Intel Xeon).", "HSE06 single point in our DFT code, 4 runs (164 atoms): 539 to 1,003 s each on 16 vCPUs (AMD EPYC, Intel Xeon)."]}